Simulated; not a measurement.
{"formula": "C8H9N3O3", "space_group": "P2_1", "property": "electric field gradients and quadrupole couplings", "method": {"name": "r²SCAN+rVV10", "program": "dft", "known_error": "In our tests on 74 crystals, 83 quadrupole couplings of various elements lay typically 10% from the measured ones, and within 25% four times in five, though small ones can be far off."}, "notes": ["The gradients are for atoms at rest. Vzz is the tensor's principal value of largest size. A coupling is the size of eQVzz/h, for the isotope's tabulated quadrupole moment Q (Stone, IAEA, INDC(NDS)-0833, 2021). A site's number counts its element's sites in the structure's order.", "Our tests had no ²H, and no ¹⁴N in a molecule. Where water or a CH₃, NH₃ or NH₄ group turns, a measured coupling is an average, and can be far smaller."], "caution": "Some of these results are doubtful; see the notes after them.", "values": {"sites": {"C1": {"Vzz_1e21_V_per_m2": 3.82, "asymmetry": 0.03}, "C2": {"Vzz_1e21_V_per_m2": 3.14, "asymmetry": 0.2}, "C3": {"Vzz_1e21_V_per_m2": -1.3, "asymmetry": 0.85}, "C4": {"Vzz_1e21_V_per_m2": 3.01, "asymmetry": 0.39}, "C5": {"Vzz_1e21_V_per_m2": 3.0, "asymmetry": 0.08}, "C6": {"Vzz_1e21_V_per_m2": 3.15, "asymmetry": 0.37}, "C7": {"Vzz_1e21_V_per_m2": -2.85, "asymmetry": 0.85}, "C8": {"Vzz_1e21_V_per_m2": 3.27, "asymmetry": 0.29}, "H1": {"Vzz_1e21_V_per_m2": 2.61, "asymmetry": 0.05, "isotope": "2H", "quadrupole_coupling_size_MHz": 0.181, "highest_NQR_line_MHz": 0.138}, "H2": {"Vzz_1e21_V_per_m2": 2.83, "asymmetry": 0.04, "isotope": "2H", "quadrupole_coupling_size_MHz": 0.196, "highest_NQR_line_MHz": 0.148}, "H3": {"Vzz_1e21_V_per_m2": 2.72, "asymmetry": 0.06, "isotope": "2H", "quadrupole_coupling_size_MHz": 0.188, "highest_NQR_line_MHz": 0.143}, "H4": {"Vzz_1e21_V_per_m2": 2.74, "asymmetry": 0.06, "isotope": "2H", "quadrupole_coupling_size_MHz": 0.189, "highest_NQR_line_MHz": 0.145}, "H5": {"Vzz_1e21_V_per_m2": 2.87, "asymmetry": 0.05, "isotope": "2H", "quadrupole_coupling_size_MHz": 0.198, "highest_NQR_line_MHz": 0.151}, "H6": {"Vzz_1e21_V_per_m2": 3.11, "asymmetry": 0.21, "isotope": "2H", "quadrupole_coupling_size_MHz": 0.215, "highest_NQR_line_MHz": 0.173}, "H7": {"Vzz_1e21_V_per_m2": 3.48, "asymmetry": 0.16, "isotope": "2H", "quadrupole_coupling_size_MHz": 0.24, "highest_NQR_line_MHz": 0.19}, "H8": {"Vzz_1e21_V_per_m2": 2.9, "asymmetry": 0.04, "isotope": "2H", "quadrupole_coupling_size_MHz": 0.2, "highest_NQR_line_MHz": 0.152}, "H9": {"Vzz_1e21_V_per_m2": 3.18, "asymmetry": 0.16, "isotope": "2H", "quadrupole_coupling_size_MHz": 0.219, "highest_NQR_line_MHz": 0.173}, "O1": {"Vzz_1e21_V_per_m2": -13.7, "asymmetry": 0.56, "isotope": "17O", "quadrupole_coupling_size_MHz": 8.47, "highest_NQR_line_MHz": 2.41}, "O2": {"Vzz_1e21_V_per_m2": -21.8, "asymmetry": 0.72, "isotope": "17O", "quadrupole_coupling_size_MHz": 13.5, "highest_NQR_line_MHz": 3.74}, "O3": {"Vzz_1e21_V_per_m2": -22.5, "asymmetry": 0.62, "isotope": "17O", "quadrupole_coupling_size_MHz": 13.9, "highest_NQR_line_MHz": 3.93}, "N1": {"Vzz_1e21_V_per_m2": -8.78, "asymmetry": 0.73, "Vzz_axis": "at 90° to the line to its nearest atom, an H", "isotope": "14N", "quadrupole_coupling_size_MHz": 4.34, "highest_NQR_line_MHz": 4.05}, "N2": {"Vzz_1e21_V_per_m2": -11.1, "asymmetry": 0.87, "Vzz_axis": "at 62° to the line to its nearest atom, an H", "isotope": "14N", "quadrupole_coupling_size_MHz": 5.5, "highest_NQR_line_MHz": 5.31}, "N3": {"Vzz_1e21_V_per_m2": -2.45, "asymmetry": 0.09, "Vzz_axis": "at 60° to its shortest bond (to O)", "isotope": "14N", "quadrupole_coupling_size_MHz": 1.21, "highest_NQR_line_MHz": 0.936}}}, "structure": {"cell": {"a": 6.463, "b": 4.968, "c": 12.904, "beta": 94.6}, "sites": [["C", "2a", 0.004, 0.0137, 0.3792], ["C", "2a", 0.035, 0.8379, 0.2982], ["C", "2a", 0.0637, 0.9684, 0.8255], ["C", "2a", 0.1118, 0.1445, 0.7358], ["C", "2a", 0.1766, 0.5, 0.5694], ["C", "2a", 0.1869, 0.0459, 0.9259], ["C", "2a", 0.2923, 0.1356, 0.6816], ["C", "2a", 0.3249, 0.3091, 0.5997], ["H", "2a", 0.1002, 0.4988, 0.1615], ["H", "2a", 0.1216, 0.163, 0.4009], ["H", "2a", 0.0879, 0.7557, 0.8097], ["H", "2a", 0.1754, 0.8518, 0.2577], ["H", "2a", 0.2012, 0.6351, 0.5056], ["H", "2a", 0.2102, 0.6482, 0.9698], ["H", "2a", 0.3094, 0.0839, 0.1067], ["H", "2a", 0.4663, 0.2919, 0.5607], ["H", "2a", 0.4911, 0.8694, 0.0866], ["O", "2a", 0.226, 0.2848, 0.9491], ["O", "2a", 0.4097, 0.408, 0.3539], ["O", "2a", 0.4521, 0.811, 0.7883], ["N", "2a", 0.2411, 0.8433, 0.9895], ["N", "2a", 0.3341, 0.8866, 0.0904], ["N", "2a", 0.4557, 0.9388, 0.7073]], "relaxed_in": "r²SCAN+rVV10", "starting_structure": "a measured one from the Crystallography Open Database"}, "ground_state": {"method": "r²SCAN+rVV10", "program": "dft", "energy_above_hull_meV_per_atom": 366, "magnetic_order": "none"}, "notes_on_the_results": {"notes": ["By Löwdin's projections, N1's p orbital along the axis of Vzz holds 1.59 electrons, and the two across it 1.18 each on average; N2's p orbital along the axis of Vzz holds 1.76 electrons, and the two across it 1.17 each on average; N3's p orbital along the axis of Vzz holds 1.13 electrons, and the two across it 1.06 each on average. These counts move charge from anions to cations, so they compare only between sites with like neighbours, and to about 0.03 electron. In our tests such counts followed large changes of a gradient, but not always those of about 10%.", "Where the asymmetry is near 1, Vzz's sign and axis say little.", "The remaining notes are on the crystal's structure and ground state.", "Its volume ends 6% smaller than in the measured structure from which it began. The calculation leaves out thermal and zero-point expansion.", "In our tests on crystals of molecules, so narrow a gap in r²SCAN+rVV10 was typically 25 to 40% narrower than HSE06's, which may itself be too narrow."]}, "run_times": {"this_property": ["r²SCAN+rVV10 single point with electric field gradients (46 atoms, 96 k-points): 25 s on 16 vCPUs (AMD EPYC).", "r²SCAN+rVV10 single point (46 atoms, 96 k-points): 35 s on 16 vCPUs (AMD EPYC).", "Together these used 16 vCPU-minutes."]}}